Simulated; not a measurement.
{"formula": "Sr2Cu2O5", "space_group": "Pbam", "property": "electric field gradients and quadrupole couplings", "method": {"name": "r²SCAN", "program": "dft", "known_error": "In our tests on 74 crystals, 83 quadrupole couplings of various elements lay typically 10% from the measured ones, and within 25% four times in five, though small ones can be far off."}, "notes": ["The gradients are for atoms at rest. Vzz is the tensor's principal value of largest size. A coupling is the size of eQVzz/h, for the isotope's tabulated quadrupole moment Q (Stone, IAEA, INDC(NDS)-0833, 2021). A site's number counts its element's sites in the structure's order."], "caution": "Some of these results are doubtful; see the notes after them.", "structure": {"cell": {"a": 5.481, "b": 10.898, "c": 3.695}, "sites": [["Sr", "4g", 0.2169, 0.1348, 0], ["Cu", "4h", 0.2437, 0.3782, 0.5], ["O", "2b", 0, 0, 0.5], ["O", "4g", 0.2023, 0.4027, 0], ["O", "4h", 0.0104, 0.7321, 0.5]], "relaxed_in": "r²SCAN", "starting_structure": "a calculated one from the Materials Project"}, "values": {"sites": {"Sr": {"Vzz_1e21_V_per_m2": -2.14, "asymmetry": 0.99, "isotope": "87Sr", "quadrupole_coupling_size_MHz": 15.8, "highest_NQR_line_MHz": 2.41}, "Cu": {"Vzz_1e21_V_per_m2": -8.95, "asymmetry": 0.11, "Vzz_axis": "at 89° to its shortest bond (to O)", "isotope": "63Cu", "quadrupole_coupling_size_MHz": 47.6, "highest_NQR_line_MHz": 23.9}, "O1": {"Vzz_1e21_V_per_m2": 14.9, "asymmetry": 0.25, "isotope": "17O", "quadrupole_coupling_size_MHz": 9.19, "highest_NQR_line_MHz": 2.72}, "O2": {"Vzz_1e21_V_per_m2": 15.5, "asymmetry": 0.57, "isotope": "17O", "quadrupole_coupling_size_MHz": 9.6, "highest_NQR_line_MHz": 2.72}, "O3": {"Vzz_1e21_V_per_m2": 18.4, "asymmetry": 0.12, "isotope": "17O", "quadrupole_coupling_size_MHz": 11.4, "highest_NQR_line_MHz": 3.4}}}, "ground_state": {"method": "r²SCAN", "program": "dft", "energy_above_hull_meV_per_atom": 55, "magnetic_order": "none"}, "notes_on_the_results": {"notes": ["By Löwdin's projections, Cu's d orbitals hold 9.17 electrons, and dxy + dx²−y² − (dxz + dyz)/2 − dz² is −0.44, with z along the axis of Vzz. These counts move charge from anions to cations, so they compare only between sites with like neighbours, and to about 0.03 electron. A positive imbalance makes Vzz more positive, but uneven p orbitals, which aren't counted, often outweigh it.", "At Sr, O1, O2 and O3, a coarser mesh of k-points may change the gradient by up to a quarter, or by 0.04 × 10²¹ V/m² where it is small.", "Where the asymmetry is near 1, Vzz's sign and axis say little.", "The remaining notes are on the crystal's structure and ground state.", "Learned potentials relaxed some other structures of this formula and put them higher, and DFT didn't calculate them, so one may still be lower.", "By the formula's charges, there are holes on its Cu or its anions, which r²SCAN may spread too far. So the real crystal may have moments or a gap, as most other salts with such holes do in our calculations."]}, "run_times": {"this_property": ["r²SCAN single point with electric field gradients, 2 runs (18 atoms): 10 s (420 k-points) and 17 s (864 k-points) on 16 vCPUs (AMD EPYC).", "r²SCAN single point (18 atoms, 420 k-points): 26 s on 16 vCPUs (Intel Xeon).", "Together these used 14 vCPU-minutes."]}}